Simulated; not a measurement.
{"property": "binding energies and charge levels of a defect pair", "host": "4H-SiC", "formula": "SiC", "space_group": "P6_3mc", "defect": "N on a site of C next to an interstitial F", "symbol": "N_C–F_i", "method": "The defects' values and the gaps are calculated by DFT, and not measured. The main ones are the hybrid HSE06's, with r²SCAN's beside them where those were obtained. The program is the DFT code, a plane-wave PAW code, at 420 eV, with one mean-value k-point in each supercell. In every functional the cell is held at r²SCAN's lattice, and the host's sites and the distances between them are r²SCAN's. At each charge r²SCAN relaxed many starts in the small cell (sites, bonds made or broken, spins and random moves), and the best of those in the main cell. HSE06 then relaxed the best few at the charges that might be stable, with further starts where a carrier might settle on one atom. In the main cell the lowest states' energies add r²SCAN's change from that k-point to a 2×2×2 mesh. Charged cells have Kumagai and Oba's correction (Phys. Rev. B 89, 195205), by our own code, with the static permittivity. Band edges are the perfect crystal's in the same functional, a hybrid's from a coarse mesh plus r²SCAN's change to a fine one, and they aren't shifted to the measured gap. As a check of the size, r²SCAN's lowest structures were relaxed again in the large cell. There is no spin–orbit coupling, dispersion term or vibrational energy. Each run's spin is collinear and fixed. Open shells with no net spin were tried only on dangling bonds in a covalent crystal, or where some moments had turned over by themselves. Holes on separate anions were mostly tried only with parallel spins, so their net spin is undecided.", "known_error": "Against 60 measured levels of pairs, most of them in Si and none a deep one in an oxide, this method's HSE06 missed by 0.09 eV on average and by at most 0.42, so close levels or spins may be in the wrong order, and 14 of the 60 came out metastable or at or beyond a band's edge. Against 18 measured binding energies HSE06 missed by 0.21 eV on average and by at most 0.74, nearly always binding too strongly. Other functionals' values weren't checked against measurements. Levels in wide-gap oxides and nitrides are probably less sure, since they move with the share of exact exchange. The large cell moved about 95% of r²SCAN's levels and bindings by 0.09 eV or less, though it tends to move a layered host's further. Searching 61 defects again, with three times the random moves, found a lower state in HSE06 for 5 of them, by 0.2 to 0.5 eV, and at 7 of 183 stable charges.", "definitions": "The two parts are nearest neighbours of their kinds of site, and an interstitial lies beside its partner or on an atom beside it. A binding energy is the separate parts' energy less the pair's, so it's positive where they attract. At a fixed charge the parts share it in the cheapest way that their counted states allow, which may leave a hole (h⁺) or an electron (e⁻) to the crystal. At a given Fermi level each has its own stable charge, and electrons come and go at that level. A neutral defect is the lowest of its neutral state and its charged ones with their carriers given to the crystal, at the band's edge or self-trapped. Each charge has the lowest sites, shape and spin that were found for it, so a level may join states on unlike sites. Levels are thermodynamic. Stable charges, structures and unlabelled values are HSE06's. A level at or just beyond an edge is of a localised state, and may lie inside the real gap, above all where HSE06's is too narrow. Another functional's values are for the same charges, from its own valence band, and may lie outside its own gap. They're left out where no such state was obtained in it, or its lowest isn't counted. A state isn't counted if a carrier has over 30% of its weight spread on the far half of the atoms, so shallow, hydrogen-like levels are missing, and such a donor or acceptor shows as charged across the gap. Nor is one in which the host breaks down at an extreme charge, by joining its anions with more holes than the parts bring or by further atoms leaving their sites, though most that have a milder charge's shape do count, as do most pairs with v_O at +2. Such states weren't searched in full. A state's energy is its cell's less the perfect cell's, with its electrons exchanged at the valence band's top and no reservoir for its atoms. Its nearest atoms are in Å from its middle. An atom's moment is the spin in its share of the cell, which can be a neighbour's dangling bond's. A small v is a vacancy.", "notes_with_values_in_HSE06_unless_they_name_another_method": [], "band_gap_eV": {"HSE06": 3.14, "r2SCAN": 2.6}, "binding_energies": {"at_fixed_charge": [{"reaction": "N_C(+1) + F_i(+1) → N_C–F_i(+2)", "binding_eV": {"HSE06": -0.18, "r2SCAN": -0.15, "r2SCAN_in_the_large_cell": -0.16}}, {"reaction": "N_C(+1) + F_i(-1) → N_C–F_i(0)", "binding_eV": {"HSE06": 0.88, "r2SCAN": 0.89, "r2SCAN_in_the_large_cell": 0.88}}], "by_fermi_level_in_HSE06": [{"fermi_level": "the valence band's top", "reaction": "N_C(+1) + F_i(+1) → N_C–F_i(+2)", "binding_eV": {"HSE06": -0.18}}, {"fermi_level": "mid-gap", "reaction": "N_C(+1) + F_i(-1) → N_C–F_i(0)", "binding_eV": {"HSE06": 0.88}}, {"fermi_level": "the conduction band's bottom", "reaction": "N_C(+1) + F_i(-1) → N_C–F_i(0)", "binding_eV": {"HSE06": 0.88}}], "between_neutral_defects_in_HSE06": {"binding_eV": {"HSE06": 4.02}, "with_their_carriers_in_the_crystal": ["N_C(+1)", "F_i(-1)"]}}, "stable_charges_in_HSE06": [2, 0], "charge_transition_levels": [{"transition": "(+2/0)", "above_valence_band_eV": {"HSE06": 0.41, "r2SCAN": -0.03, "r2SCAN_in_the_large_cell": -0.02}, "below_conduction_band_in_HSE06_eV": 2.73}], "levels_of_metastable_charges_between": [{"transition": "(+2/+1)", "above_valence_band_eV": {"HSE06": 1.34, "r2SCAN": 0.78}, "below_conduction_band_in_HSE06_eV": 1.8}], "parts_alone": {"N_C": {"stable_charges_in_HSE06": [1], "charge_transition_levels": []}, "F_i": {"stable_charges_in_HSE06": [1, -1], "charge_transition_levels": [{"transition": "(+1/-1)", "above_valence_band_eV": {"HSE06": 0.94, "r2SCAN": 0.5, "r2SCAN_in_the_large_cell": 0.51}, "below_conduction_band_in_HSE06_eV": 2.2}]}}, "states": [{"method": "HSE06, with r²SCAN's change to the finer mesh in its energy", "charge": 2, "stable_for_fermi_levels_eV": [0.0, 0.41], "net_spin_μB": 0, "structure": "One F lies between the sites, with 1 C at 1.49 Å and 1 Si at 1.68 Å. One N lies on a 4-fold site of C, with 4 Si at 1.83 to 1.94 Å and 1 F at 2.25 Å. Those two atoms are 2.25 Å apart. Of the host's other atoms, these have drawn apart: C–Si from 1.89 to 3.06 Å.", "energy_eV": {"HSE06": -939.778}, "of_which_Kumagai_Oba_correction_eV": 0.771, "nearest_atoms": ["F -0.62 -0.36 0.87", "N 0.62 0.36 -0.87", "C -0.98 -0.56 2.30", "Si -0.98 -0.56 -0.76", "Si 0.63 0.37 -2.70", "Si 0.55 2.12 -0.06", "Si 2.11 -0.58 -0.06", "Si 0.62 -1.50 2.63", "Si -1.00 1.29 2.63", "C -0.97 -2.38 -0.77", "C -2.55 0.35 -0.77"], "next_state_found": {"method": "HSE06, with r²SCAN's change to the finer mesh in its energy", "higher_by_eV": {"HSE06": 0.3}, "net_spin_μB": 0, "structure": "One F lies between the sites, with 1 C at 1.51 Å and 1 Si at 1.63 Å. One N lies on a 4-fold site of C, with 4 Si at 1.84 to 1.95 Å and 1 F at 2.28 Å. Those two atoms are 2.28 Å apart. Of the host's other atoms, these have drawn apart: Si–C from 1.89 to 3.02 Å."}}, {"method": "HSE06, with r²SCAN's change to the finer mesh in its energy", "charge": 1, "stable_for_fermi_levels_eV": null, "net_spin_μB": 1, "structure": "One N lies 0.78 Å from a 4-fold site of C, with 3 Si at 1.79 to 1.91 Å and 1 F at 1.94 Å. One F lies between the sites, with 2 Si at 1.63 to 2.01 Å and 1 N at 1.94 Å. Those two atoms are 1.94 Å apart. Its largest moments, in μB, are 0.65 on N.", "energy_eV": {"HSE06": -938.442}, "of_which_Kumagai_Oba_correction_eV": 0.221}, {"method": "HSE06, with r²SCAN's change to the finer mesh in its energy", "charge": 0, "stable_for_fermi_levels_eV": [0.41, 3.14], "net_spin_μB": 0, "structure": "One N lies on a 4-fold site of C, with 4 Si at 1.82 to 2.01 Å and 1 F at 2.21 Å. One F lies between the sites, with 3 Si at 1.80 to 1.98 Å, 1 N at 2.21 Å and 4 C at 2.26 to 2.29 Å. Those two atoms are 2.21 Å apart.", "energy_eV": {"HSE06": -938.961}, "of_which_Kumagai_Oba_correction_eV": 0, "nearest_atoms": ["N 0.77 0.45 -0.65", "F -0.77 -0.45 0.65", "Si 0.64 -1.41 0.10", "Si -0.91 1.26 0.10", "Si 2.23 1.29 0.05", "Si 0.69 0.40 -2.48", "Si -2.41 -1.39 0.06", "C 0.74 -1.43 2.01", "C -0.87 1.35 2.01", "C -0.88 -2.36 -0.61", "C -2.48 0.42 -0.61", "C -2.45 -1.41 1.99", "Si 0.67 0.38 2.61"], "next_state_found": {"method": "HSE06, with r²SCAN's change to the finer mesh in its energy", "higher_by_eV": {"HSE06": 0.19}, "net_spin_μB": 0, "structure": "One F lies between the sites, with 3 Si at 1.78 to 1.95 Å, 1 N at 2.18 Å and 4 C at 2.26 to 2.29 Å. One N lies on a 4-fold site of C, with 4 Si at 1.81 to 2.02 Å and 1 F at 2.18 Å. Those two atoms are 2.18 Å apart."}}, {"method": "HSE06, with r²SCAN's change to the finer mesh in its energy", "charge": -1, "stable_for_fermi_levels_eV": null, "net_spin_μB": 1, "structure": "One F lies between the sites, with 2 Si at 1.70 to 1.87 Å and 1 N at 2.15 Å. One N lies 0.71 Å from a 4-fold site of C, with 3 Si at 1.71 to 1.82 Å and 1 F at 2.15 Å. Those two atoms are 2.15 Å apart. Its largest moments, in μB, are 0.26 on Si.", "energy_eV": {"HSE06": -935.077}, "of_which_Kumagai_Oba_correction_eV": 0.092}], "search": {"charges_tried": [-2, -1, 0, 1, 2, 3, 4], "r2SCAN_relaxations_in_the_small_cell": 475, "r2SCAN_relaxations_in_the_main_cell": 38, "HSE06_relaxations": 10}, "host_crystal": {"lattice": "relaxed in r²SCAN", "primitive_cell_Å": ["3.0775 0.0000 0.0000", "-1.5388 2.6652 0.0000", "0.0000 0.0000 10.0765"], "atoms_Å": ["Si 0.0000 0.0000 10.0762", "Si 0.0000 0.0000 5.0380", "Si 0.0000 1.7768 2.5194", "Si 1.5388 0.8884 7.5577", "C 0.0000 0.0000 1.8885", "C 0.0000 0.0000 6.9268", "C 0.0000 1.7768 4.4143", "C 1.5388 0.8884 9.4526"], "static_permittivity_in_r2SCAN_xx_yy_zz": [9.7, 9.7, 10.4], "supercells": {"small": {"atoms": 96, "nearest_image_Å": 10.7}, "main": {"atoms": 160, "nearest_image_Å": 12.3, "matrix": [[0, 4, 0], [2, -1, -1], [-5, -2, 0]], "k_point": [0.188, 0.145, 0.25]}, "large": {"atoms": 320, "nearest_image_Å": 15.9}}}, "run_times": ["search of many r²SCAN relaxations, four at a time, in the small cell, 11 runs (96 to 97 atoms): 589 to 1,339 s each on 16 vCPUs (AMD EPYC).", "r²SCAN relaxation, in the main cell, 39 runs: 28 to 138 s each on 8 vCPUs (AMD EPYC).", "HSE06 band edges, in the primitive cell (8 atoms): 8 s on 32 vCPUs (AMD EPYC).", "r²SCAN band edges, in the primitive cell, 2 runs (8 atoms): 6 to 10 s each on 32 vCPUs (AMD EPYC).", "HSE06 relaxation, in the main cell, 11 runs: 5 to 8 s each on one H100.", "r²SCAN single point, in the main cell on 2×2×2 k-points, 21 runs: 34 to 97 s each on 16 vCPUs (AMD EPYC).", "r²SCAN single point, in the main cell, 8 runs: 14 to 50 s each on 8 vCPUs (AMD EPYC).", "r²SCAN relaxation, in the large cell: 31 s on 32 vCPUs (AMD EPYC).", "r²SCAN relaxation, in the large cell, 2 runs: 5 s each on one H100."]}